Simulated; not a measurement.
{"material": "A free film of polar orthorhombic (Pca2₁) ZrO2 with (110) faces, 8 layers of cations thick, at its crystal's own lattice, with 1 × (O added as a peroxide) on each face of the cell", "series": ["A free film of polar orthorhombic (Pca2₁) ZrO2 with (110) faces, 8 layers of cations thick, at its crystal's own lattice, with both faces ended alike. What changes is the ending.", "A free film of a compound in the phase polar orthorhombic (Pca2₁) with (110) faces, 8 layers of cations thick, at its crystal's own lattice, with 1 × (O added as a peroxide) on each face of the cell. What changes is the compound.", "A free film of ZrO2 with faces that come from the fluorite cube's {110}, 8 layers of cations thick, at its crystal's own lattice, with 1 × (O added as a peroxide) on each face of the cell. What changes is the phase and its face.", "A free film of polar orthorhombic (Pca2₁) ZrO2 with (110) faces, 8 layers of cations thick, at its crystal's own lattice, with n × (O added as a peroxide) on each face of the cell. What changes is the number n."], "method": "Plane-wave PAW DFT in VASP 6.6.1, with static nuclei and a 600 eV cutoff, on a neutral periodic film of Zr16O34 with 14 Å of vacuum and a dipole correction. It was cut from the crystal's r²SCAN+rVV10 structure (indexed on a cell of 5.273, 5.062 and 5.085 Å at 90.0°, 90.0° and 90.0°), with a face of 5.085 × 7.310 Å at 90.0°. Energies are on a 2×1 k-mesh that is shifted off Γ. Levels are on a 2×2 one with Γ, which can miss a band's edge, and so are HSE06's energies, as differences from r²SCAN+rVV10's. One-shot HSE06 is HSE06's energy and levels on r²SCAN+rVV10's orbitals, without self-consistency. There is no vibrational energy, substrate or electrode. The learned potential PET-MAD, with an electrostatic term of ours, relaxed 369 arrangements of a face on 1 cut of the crystal, with the inside held, and then 47 whole films. It also relaxed 6 starts made from the forms that like films take at another thickness or strain, in a smaller cell or in a like compound. With steps from PET-MAD, r²SCAN+rVV10 relaxed 4 structures, and this is the lowest that keeps the phase. The others ended +0.06, +0.08 and +0.10 eV from it. No larger cell was searched, and no other phase unless this film or a like one fell into it. Every atom was free, with no symmetry. The other functionals' values are single points on that structure and on its crystal's. By our own marks, a film keeps its phase if at most a twentieth of its middle layers' bonds break, as few are new, and as vectors they lie within 0.35 Å of the crystal's on average. A bond that moves by over 1.2 Å counts as broken.", "known_errors": ["We have no measured energy for this sort of ending.", "The crystals' ionisation energies in HSE06, one-shot or self-consistent, against 9 from photoemission on oxides and GaN: 7% off on average (our mark is 10%), and 3 are too large in size; the changes between them are 71% off (mark 50%), and 24 of 27 go the right way. This missed our marks.", "A search with twice the effort, from another seed, found a lower form, by over 0.02 J/m², in 3 of 34 films with an ending or moved ions that keep their phase. The largest gain was 0.09 J/m², or 8% of their mean surface energy.", "The records give the forms so found, but a film with no such start may have missed as much.", "In PBEsol, Quantum ESPRESSO's energies for each area differ from VASP's by 1.1% on average, in 82 of our bare films.", "On average over the 319 of our bare ZrO2 films that had both, one-shot HSE06 differs from self-consistent HSE06 by 0.2% in the energy for each area, +0.05 eV (+0.6%) in the ionisation energy and +0.12 eV (+2.4%) in the gap."], "thickness_at_the_crystal's_density_nm": 1.46, "r²SCAN+rVV10_phase": "Of the 78 bonds that its middle has as cut, it has broken 0, and it has made 0 new. As vectors they lie 0.12 Å from the crystal's. The coordination there is 6.7. So it keeps its phase.", "energies": {"about": "The film's energy over that of its crystal and the gases, for the area of its two faces, so it's their mean. The cell takes up 1 O2, as free molecules at 0 K.", "surface_energy_J_per_m2": {"r²SCAN+rVV10": 1.849, "r²SCAN": 1.666, "PBEsol": 1.479, "LDA": 1.527, "one-shot HSE06": 1.601, "HSE06": 1.593, "spread_as_percent_of_the_main_value": 20}, "the_compound's_usual_phase": "monoclinic (P2₁/c)", "the_film's_energy_over_that_phase's_crystal_and_the_gases_meV_per_cation": {"r²SCAN+rVV10": 570.8, "r²SCAN": 533.2, "PBEsol": 481.1, "LDA": 482.9, "one-shot HSE06": 526.6, "HSE06": 524.5}, "its_own_crystal's_part_of_that_meV_per_cation": {"r²SCAN+rVV10": 34.8, "r²SCAN": 50.0, "PBEsol": 52.3, "LDA": 40.1, "one-shot HSE06": 62.4, "HSE06": 62.7}, "coverage": "2.69 × (O added as a peroxide) per nm²", "energy_of_the_change_from_the_bare_film_eV": {"for": "each (O added as a peroxide)", "r²SCAN+rVV10": -0.085, "r²SCAN": 0.029, "PBEsol": -0.111, "LDA": -0.453, "one-shot HSE06": 0.161, "HSE06": 0.147, "methods_agree_on_the_sign": "no"}}, "r²SCAN+rVV10_stress": {"about": "The film's stress beyond its crystal's, as the mean of its two faces. It's positive where a face would shrink, and x is along the cell's first axis.", "surface_stress_N_per_m": {"xx": -3.03, "yy": 1.58, "xy": -0.02}}, "r²SCAN+rVV10_polarisation": {"cations'_mean_shift_against_the_anions_along_x_y_and_the_normal_A": {"in_the_crystal": [-0.289, 0.0, 0.0], "in_the_film's_middle": [-0.243, 0.0, 0.0]}, "about_that_shift": "The film's is the crystal's, plus the mean change in each middle cation's offset from the centre of the 8 anions that are its nearest in the unstrained crystal.", "that_shift_in_the_middle_along_the_crystal's_as_percent_of_it": 84}, "levels_eV": {"the_top's_vacuum_over_the_bottom's": {"r²SCAN+rVV10": 0.01, "r²SCAN": 0.01, "PBEsol": 0.01, "LDA": 0.01, "HSE06": 0.0}, "about_the_edges": "Against the vacuum beside each face. The film's own edges are its last filled and first empty levels, wherever in the film they lie. The crystal's edges are those of the bulk, placed by the mean potential at the middle layers' cations, so they leave out surface states and confinement.", "the_film's_own_edges": {"r²SCAN+rVV10": {"top": {"ionisation_energy": 6.15, "electron_affinity": 2.48}, "bottom": {"ionisation_energy": 6.15, "electron_affinity": 2.48}, "gap": 3.67}, "one-shot HSE06": {"top": {"ionisation_energy": 7.0, "electron_affinity": 2.01}, "bottom": {"ionisation_energy": 7.0, "electron_affinity": 2.01}, "gap": 4.99}, "HSE06": {"top": {"ionisation_energy": 6.94, "electron_affinity": 2.05}, "bottom": {"ionisation_energy": 6.94, "electron_affinity": 2.05}, "gap": 4.89}}, "the_crystal's_edges": {"r²SCAN+rVV10": {"top": {"ionisation_energy": 6.64, "electron_affinity": 2.25}, "bottom": {"ionisation_energy": 6.63, "electron_affinity": 2.25}, "gap": 4.38}, "one-shot HSE06": {"top": {"ionisation_energy": 7.38, "electron_affinity": 1.77}, "bottom": {"ionisation_energy": 7.38, "electron_affinity": 1.77}, "gap": 5.61}, "HSE06": {"top": {"ionisation_energy": 7.34, "electron_affinity": 1.83}, "bottom": {"ionisation_energy": 7.34, "electron_affinity": 1.83}, "gap": 5.5}}, "change_in_the_crystal's_ionisation_energy_from_the_bare_film_as_the_faces'_mean": {"r²SCAN+rVV10": 0.52, "one-shot HSE06": 0.53, "HSE06": 0.56, "methods_agree_on_the_sign": "yes"}, "a_triplet's_energy_over_this_state_in_r²SCAN+rVV10": "about 3.5. "}, "r²SCAN+rVV10_structure": {"about": "Coordinations are Hoppe's effective ones, with their weighted bond lengths. An anion's charge is Bader's, with its hydrogens'. A face's anions are those down to 1.2 Å under its outer layer of cations.", "space_group_within_0.05_A": "P2_1", "its_cut_leaves_two_like_faces": true, "the_crystal": {"coordination": 6.8, "bond_A": 2.148, "bader_charge_e": 2.68, "anions": ["4 O on 3 cations at 2.12 Å, -1.33 e", "4 O on 4 cations at 2.19 Å, -1.35 e"]}, "layers_of_cations_from_the_top": {"coordination": [5.8, 6.9, 6.8, 6.7, 6.7, 6.8, 6.9, 5.8], "bond_A": [2.102, 2.154, 2.15, 2.141, 2.141, 2.15, 2.155, 2.102], "bader_charge_e": [2.62, 2.67, 2.69, 2.68, 2.68, 2.68, 2.67, 2.62]}, "spacings_between_them_A": [1.36, 2.138, 1.586, 2.057, 1.585, 2.14, 1.358], "their_changes_from_the_crystal's_percent": [-15.1, 4.3, -0.9, 0.3, -1.0, 4.3, -15.2], "each_face's_anions_and_any_foreign_ones_inside": {"top": ["3 O on 3 cations at 2.14 Å, -1.31 e", "2 O of a peroxide on 2 cations at 2.23 Å, -0.69 e"], "bottom": ["3 O on 3 cations at 2.14 Å, -1.31 e", "2 O of a peroxide on 2 cations at 2.23 Å, -0.69 e"]}, "cell_A": [[5.085, 0.0, 0.0], [0.0, 7.31, 0.0], [0.0, 0.0, 27.7]], "fractional_positions": {"O": "0.4223 0.6277 0.7481; 0.4219 0.4280 0.7475; 0.9709 0.0482 0.7351; 0.9167 0.5206 0.7268; 0.4982 0.0138 0.7190; 0.0645 0.7944 0.6763; 0.0011 0.2725 0.6603; 0.5731 0.7007 0.6597; 0.5021 0.3016 0.6588; 0.5004 0.0065 0.6072; 0.0976 0.5835 0.6060; 0.9961 0.9874 0.5980; 0.6081 0.4875 0.5745; 0.1053 0.2772 0.5554; 0.5094 0.7814 0.5318; 0.6018 0.1654 0.5267; 0.0076 0.7551 0.5260; 0.5076 0.4887 0.4740; 0.1018 0.0784 0.4732; 0.0093 0.4623 0.4681; 0.6054 0.9666 0.4445; 0.1078 0.7562 0.4254; 0.4961 0.2564 0.4019; 0.5974 0.6603 0.3940; 0.0002 0.2372 0.3927; 0.0023 0.9422 0.3411; 0.0731 0.5430 0.3403; 0.5013 0.9713 0.3396; 0.5647 0.4496 0.3236; 0.9979 0.2302 0.2809; 0.4165 0.7233 0.2731; 0.4708 0.1958 0.2650; 0.9215 0.8163 0.2524; 0.9221 0.6166 0.2519", "Zr": "0.7586 0.7913 0.7220; 0.7423 0.2654 0.7192; 0.2385 0.5324 0.6774; 0.2383 0.0428 0.6657; 0.7490 0.2402 0.5950; 0.7597 0.7494 0.5936; 0.2532 0.0069 0.5388; 0.2524 0.5243 0.5353; 0.7523 0.7193 0.4646; 0.7531 0.2368 0.4611; 0.2596 0.4942 0.4063; 0.2490 0.0034 0.4049; 0.7382 0.2010 0.3342; 0.7383 0.7116 0.3225; 0.2422 0.9786 0.2807; 0.2584 0.4528 0.2780"}}, "run_times": ["a crystal's r²SCAN+rVV10 relaxation in VASP, with steps from PET-MAD, 2 runs (12 atoms): 274 to 1,361 s each on 16 vCPUs (AMD EPYC).", "a search of the faces with the learned potential PET-MAD, 5 runs (48 to 50 atoms): 100 to 219 s each on 16 vCPUs (AMD EPYC, Intel Xeon).", "a film's r²SCAN+rVV10 relaxation in VASP, with steps from PET-MAD, 5 runs (48 to 50 atoms): 347 to 643 s each on 16 vCPUs (AMD EPYC, Intel Xeon).", "relaxations with the learned potential PET-MAD, 5 runs (48 to 50 atoms): 21 to 105 s each on 8 vCPUs (AMD EPYC, Intel Xeon).", "a film's single points in VASP, in r²SCAN+rVV10, r²SCAN, PBEsol and the LDA, with Bader's charges by critic2, 2 runs (48 to 50 atoms): 740 to 791 s each on 16 vCPUs (AMD EPYC).", "a film's r²SCAN+rVV10 single point in VASP, as a triplet (50 atoms): 2,189 s on 16 vCPUs (AMD EPYC).", "a film's one-shot HSE06 single point in VASP, after one in r²SCAN+rVV10, 2 runs (48 to 50 atoms): 756 to 784 s each on 16 vCPUs (AMD EPYC, Intel Xeon).", "a film's HSE06 single point in VASP, after one in r²SCAN+rVV10, 2 runs (48 to 50 atoms): 3,651 to 5,618 s each on 32 vCPUs (AMD EPYC).", "a crystal's single points in VASP, in r²SCAN+rVV10, r²SCAN, PBEsol and the LDA, with Bader's charges by critic2 (12 atoms): 159 s on 8 vCPUs (AMD EPYC).", "a crystal's one-shot HSE06 single point in VASP, after one in r²SCAN+rVV10, 3 runs (12 atoms): 171 to 278 s each on 8 vCPUs (AMD EPYC).", "a crystal's HSE06 single point in VASP, after one in r²SCAN+rVV10, 3 runs (12 atoms): 888 to 1,197 s each on 32 vCPUs (AMD EPYC).", "a crystal's single points in VASP, in r²SCAN+rVV10, r²SCAN, PBEsol and the LDA, with Bader's charges by critic2, 2 runs (12 atoms): 179 to 240 s each on 16 vCPUs (AMD EPYC).", "a molecule's r²SCAN+rVV10 relaxation in VASP, with steps from PET-MAD, and its single points in the other functionals (2 atoms): 832 s on 16 vCPUs (AMD EPYC)."]}